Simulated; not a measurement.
{"formula": "MgCoGaO4", "space_group": "P4_122", "property": "effective masses", "method": {"name": "r²SCAN+U without spin–orbit coupling or phonons, as the bare bands' conductivity masses, averaged over each edge's carriers at 300 K", "program": "The DFT code and BoltzTraP2 26.3.1"}, "notes": ["A carrier's mass is the harmonic mean over directions.", "The distance to the next band is the least at one k-point, among the states within 0.1 eV of the edge.", "The remaining notes are on the crystal's structure and ground state.", "In a compound of low-spin Fe, Co or Ni without moments, the gap in r²SCAN+U can be too wide as well as too narrow."], "caution": "Some of these results are doubtful; see the notes after them.", "values": {"electron_mass_mₑ": 1.6, "electron_masses_by_direction_mₑ": {"in the ab plane": 1.1, "along c": 22}, "electron_density_of_states_mass_mₑ": 2.5, "effective_density_of_conduction_states_at_300_K_per_cm3": 9.9e+19, "conduction_bottom_at": "M", "distance_to_the_next_conduction_band_eV": 0.0, "hole_mass_mₑ": 4.7, "hole_masses_by_direction_mₑ": {"in the ab plane": 3.8, "along c": 9.2}, "hole_density_of_states_mass_mₑ": 6.8, "effective_density_of_valence_states_at_300_K_per_cm3": 4.5e+20, "valence_top_at": "A", "distance_to_the_next_valence_band_eV": 0.0}, "structure": {"cell": {"a": 5.767, "c": 8.107}, "sites": [["Mg", "4a", 0, 0.2508, 0], ["Co", "4b", 0.5, 0.252, 0], ["Ga", "4c", 0.2534, 0.2534, 0.375], ["O", "8d", 0.017, 0.2628, 0.7485], ["O", "8d", 0.2628, 0.4863, 0.9863]], "relaxed_in": "r²SCAN+U (U = 2.3 eV on Co)", "starting_structure": "a calculated one from the Open Quantum Materials Database"}, "ground_state": {"method": "r²SCAN+U", "program": "dft", "energy_above_hull_meV_per_atom": 0, "magnetic_order": "none"}, "notes_on_the_results": {"notes": ["Two bands meet at the valence top, to within 5 meV."], "on_the_method": {"known_error": "We have no test on bands as narrow as its holes', whose masses depend strongly on the functional and the U, and whose real carriers often hop as small polarons."}}, "run_times": {"this_property": ["r²SCAN+U single point with band energies, 5 runs (28 atoms, 150 k-points): from 22 s (bands at 30 k-points) to 1.8 min (bands at 320 k-points) on 16 vCPUs (Intel Xeon), summing to 5.5 min.", "r²SCAN+U single point with band energies (28 atoms, 150 k-points, bands at 1 k-point): 50 s on 4 vCPUs (Intel Xeon).", "BoltzTraP2, band interpolation and Boltzmann transport (28 atoms, 10 bands, 254 irreducible k-points): 7 s on 4 vCPUs (AMD EPYC).", "Together these used 92 vCPU-minutes."]}}